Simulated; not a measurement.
{"formula": "LuCoGa5", "space_group": "P4/mmm", "property": "electric field gradients and quadrupole couplings", "method": {"name": "r²SCAN", "program": "dft", "known_error": "In our tests on 74 crystals, 83 quadrupole couplings of various elements lay typically 10% from the measured ones, and within 25% four times in five, though small ones can be far off."}, "notes": ["The gradients are for atoms at rest. Vzz is the tensor's principal value of largest size. A coupling is the size of eQVzz/h, for the isotope's tabulated quadrupole moment Q (Stone, IAEA, INDC(NDS)-0833, 2021). A site's number counts its element's sites in the structure's order.", "Spin–orbit coupling is left out, which can move the gradients at and beside Lu. In our tests it moved some heavy elements' by next to nothing, and Bi's in Bi₂Se₃ by over half."], "caution": "Some of these results are doubtful; see the notes after them.", "structure": {"cell": {"a": 4.143, "c": 6.67}, "sites": [["Lu", "1a", 0, 0, 0], ["Co", "1b", 0, 0, 0.5], ["Ga", "1c", 0.5, 0.5, 0], ["Ga", "4i", 0, 0.5, 0.3085]], "relaxed_in": "r²SCAN", "starting_structure": "a calculated one from the Materials Project"}, "values": {"sites": {"Lu": {"Vzz_1e21_V_per_m2": -2.44, "asymmetry": 0.0, "isotope": "175Lu", "quadrupole_coupling_size_MHz": 206, "highest_NQR_line_MHz": 44.2}, "Co": {"Vzz_1e21_V_per_m2": -0.2, "asymmetry": 0.0, "isotope": "59Co", "quadrupole_coupling_size_MHz": 2.07, "highest_NQR_line_MHz": 0.443}, "Ga1": {"Vzz_1e21_V_per_m2": 5.58, "asymmetry": 0.0, "Vzz_axis": "along c", "isotope": "69Ga", "quadrupole_coupling_size_MHz": 23.1, "highest_NQR_line_MHz": 11.5}, "Ga2": {"Vzz_1e21_V_per_m2": 12.9, "asymmetry": 0.49, "Vzz_axis": "at right angles to c", "isotope": "69Ga", "quadrupole_coupling_size_MHz": 53.3, "highest_NQR_line_MHz": 27.7}}}, "ground_state": {"method": "r²SCAN", "program": "dft", "energy_above_hull_meV_per_atom": 0, "magnetic_order": "none"}, "notes_on_the_results": {"notes": ["By Löwdin's projections, Ga1's p orbital along the axis of Vzz holds 0.62 electrons, and the two across it 0.73 each on average; Ga2's p orbital along the axis of Vzz holds 0.53 electrons, and the two across it 0.78 each on average. These counts move charge from anions to cations, so they compare only between sites with like neighbours, and to about 0.03 electron. In our tests such counts followed large changes of a gradient, but not always those of about 10%.", "At Lu and Co, a coarser mesh of k-points may change the gradient by up to a quarter, or by 0.04 × 10²¹ V/m² where it is small."]}, "run_times": {"this_property": ["r²SCAN single point with electric field gradients (7 atoms, 3,468 k-points): 18 s on 16 vCPUs (AMD EPYC).", "r²SCAN single point with electric field gradients (7 atoms, 1,620 k-points): 32 s on 4 vCPUs (AMD EPYC).", "r²SCAN single point (7 atoms, 720 k-points): 23 s on 4 vCPUs (AMD EPYC).", "Together these used 8.5 vCPU-minutes."]}}